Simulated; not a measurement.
{"formula": "PdCuSn2", "space_group": "P2_1/m", "property": "optical response and colour of a metal", "method": {"name": "r²SCAN", "program": "dft", "known_error": "In our tests on 21 metals, its reflectance near 633 nm missed the measured one by 4 percentage points in the median, but by 19 to 28 in copper, TiN and AuAl₂, and in an earlier test by 38 in VN."}, "notes": ["The spectrum is that of independent particles, without local fields or spin–orbit coupling. The free electrons' damping isn't calculated, but taken as 0.1 eV. The transitions between bands are smeared by 0.1 eV, and their lifetimes, which would smooth peaks and dips, are left out.", "A reflectance is a flat surface's at normal incidence, and the colour is that of its mirror reflection in daylight. They and ε are means over polarisations. The film is free-standing and has that mean ε, and the sunlight is AM1.5G. The sphere is far smaller than the wavelength, and a value for a range is a mean over photon energy.", "r²SCAN puts the filled d bands of Cu too high, so any transitions from them begin too low, in a true metal by some tenths of an eV.", "The lowest plasmon is taken as the first energy at which ε₁ rises through zero with an ε₂ under 2, or under 5 if that zero is sharp. The strongest peak of energy loss can lie far higher. Over 8 eV ε₁ often grazes zero, so the plasmon can be many eV wide, and another zero could have counted. Its energy hasn't been tested against measurement."], "caution": "The crystal's structure or ground state is in some doubt; see the notes after the results.", "values": {"unscreened_plasma_energy_of_free_electrons_eV": 6.31, "least_unscreened_plasma_energy_over_polarisations_eV": 5.28, "polarisation_of_plasmon_and_onset": "in the direction in which the crystal conducts best", "lowest_plasmon_eV": 14.06, "interband_onset_eV": null, "reflectance_percent": {"450 nm": 64, "550 nm": 68, "633 nm": 72, "650 nm": 72}, "permittivity_at_633_nm": {"ε1": -15, "ε2": 19}, "interband_ε2": {"0.5 eV": 75, "0.75 eV": 85, "1 eV": 66, "1.25 eV": 42, "1.5 eV": 27, "2 eV": 19, "3 eV": 12, "5 eV": 7.1}, "plasmonic_quality_−ε1/ε2_at_633_nm": 0.79, "colour_CIELAB": {"L*": 86, "a*": 1, "b*": 4, "C*": 4}, "sunlight_absorbed_by_an_opaque_piece_percent": 26, "daylight_through_a_10_nm_film_percent": 21, "width_of_hyperbolic_range_eV": 0.0, "absorption_of_a_small_sphere_in_water_um2_per_um3": {"400 to 700 nm": 14, "700 to 1350 nm": 2.7}, "mean_interband_ε2_from_800_to_2500_nm": 59}, "structure": {"cell": {"a": 5.259, "b": 4.15, "c": 7.307, "beta": 110.63}, "sites": [["Pd", "2e", 0.1502, 0.25, 0.2883], ["Cu", "2e", 0.1804, 0.25, 0.7947], ["Sn", "2e", 0.7136, 0.25, 0.4319], ["Sn", "2e", 0.7216, 0.25, 0.9246]], "relaxed_in": "r²SCAN", "starting_structure": "a calculated one from the Alexandria database"}, "ground_state": {"method": "r²SCAN", "program": "dft", "energy_above_hull_meV_per_atom": 75, "magnetic_order": "none"}, "notes_on_the_results": {"notes": ["The free electrons' plasma energy is 6.31 eV (6.9 along b, 6.6 at 9° from c and 5.3 nearly perpendicular to the bc plane). The plasmon is given for light polarised in the direction in which the crystal conducts best. With the transitions between bands, the lowest plasmon lies at 14.06 eV, where that polarisation's ε₁ rises through zero and ε₂, with the free electrons' part, is 1.0.", "For light polarised in the direction in which the crystal conducts best, the ε₂ of the transitions between bands is already over 1 at 0.3 eV, the lowest energy that is looked at, so no onset is given. A clear window, in which it stays under 1 just above the plasmon, is looked for only where the plasmon lies under 5 eV.", "At 633 nm, by axis, ε is −24 + 17i along c, −13 + 16i along b and −9.3 + 25i perpendicular to the bc plane. Depending on the polarisation, the reflectance runs from 65 to 80%, a contrast of 15 points.", "The absorption of a small sphere of it in water has no strong, clear peak between 0.5 and 5 eV, but rises to 75 μm² per μm³ by 5 eV. The sphere's plasmon needs ε₁ near −3.5 and a small ε₂.", "The remaining notes are on the crystal's structure and ground state.", "Another structure of this formula, one built by analogy with a form of PdAuSn₂, in space group P-3m1, lies 67 meV per atom below the crystal."]}, "run_times": {"this_property": ["r²SCAN single point with independent-particle optics (8 atoms, 420 k-points, 210-point k-mesh for the optics, 121 bands, k·p interpolation between the k-points): 3.5 min on 4 vCPUs (Intel Xeon)."]}}